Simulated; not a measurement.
{"formula": "CdIn2GeAs4", "space_group": "I-42m", "property": "point defect", "of": {"defect": "Pr on Cd's site"}, "method": {"name": "r²SCAN+rVV10 supercell at one k-point, searched from several starting structures in PBEsol, corrected for its size, and set against HSE06's band edges, with the 4f electrons of Pr held in the core, as many as Pr³⁺ has", "program": "VASP 6.6.1, with our DFT code for the band edges and the permittivity, and pydefect 0.10.1 for the correction", "known_error": "This sort of defect wasn't checked systematically, but donors' levels deeper than 0.1 eV were 0.4 eV from measured ones on average, and anion vacancies' 0.6 eV; any level at which the 4f shell of Pr gains or loses an electron is missing, and so is any charge that needs one; formation energies were 0.5 eV off for Schottky and Frenkel pairs, nearly all in halides, and a like calculation of neutral oxygen vacancies was 0.8 eV off."}, "notes": ["The 4f electrons of Pr are held in the core, so any band edge, level or trapping that they would bring is left out."], "caution": "Some of these results are doubtful; see the notes after them.", "values": {"host_band_gap_eV": 0.47, "stable_charges": [1, 0], "transition_levels": [{"charges": "+1/0", "above_valence_band_eV": 0.46, "below_conduction_band_eV": 0.0, "kind": "shallow donor"}], "formation_energy_with_fermi_level_at_valence_band_top_eV": {"+1": 1.47, "0": 1.93}, "formation_energy_with_fermi_level_in_mid_gap_eV": 1.7, "growth_for_these_energies": {"favours_the_defect": "most", "chemical_potentials_from_elements_at_0_K_eV": {"Pr": -3.44, "Cd": -0.31}, "in_equilibrium_with": ["the phases into which the crystal would decompose, in its place", "solid InAs from the Materials Project", "solid GeAs from the Materials Project", "solid PrAs from the Materials Project"]}}, "structure": {"cell": {"a": 6.024, "c": 11.69}, "sites": [["Cd", "2a", 0, 0, 0], ["In", "4d", 0, 0.5, 0.25], ["Ge", "2b", 0, 0, 0.5], ["As", "8i", 0.235, 0.235, 0.3811]], "relaxed_in": "r²SCAN+rVV10", "starting_structure": "a calculated one from the Alexandria database"}, "ground_state": {"method": "r²SCAN+rVV10", "program": "our DFT code", "energy_above_hull_meV_per_atom": 6, "magnetic_order": "none"}, "notes_on_the_results": {"notes": ["Charges from +1 to −3 were calculated, in a supercell of 48 atoms whose images lie 11.2 Å apart. There, at one mean-value k-point, away from Γ, VASP relaxed 17 defect structures with PBEsol, and then, with r²SCAN+rVV10, the best at each charge that the defect held. A relaxation stops, often at its first step in the second functional, once it is predicted to gain under 4 meV more in the first or 8 meV in the second, and that gain is counted. One that runs out of steps may have up to 50 meV left. The size correction (after Kumagai and Oba) uses a static permittivity of 15.4 to 15.5 by axis, from our DFT code's perturbation theory with r²SCAN. That functional gives this crystal a direct gap of only 0.16 eV, so the permittivity is a rough one, from a coarse k-mesh that avoids the points of high symmetry.", "Aligned by the mean electrostatic potential, HSE06's valence-band top lies 0.14 eV below r²SCAN+rVV10's, and its conduction-band bottom 0.18 eV above r²SCAN+rVV10's, whose gap is 0.14 eV with the supercell's settings. Unless it is said below, a deep level stays put while those edges move, so its depth changes by that edge's shift.", "The level (+1/0) is shallow: no deeper state of its electron was found by a search that began in PBEsol, and a hydrogen-like model with a calculated band mass of 0.051 free-electron masses binds it by under 0.01 eV.", "At a charge of +1, it has 4 As at 2.87 Å, where Cd had 4 As at 2.65 Å.", "These energies put the crystal 6 meV per atom above its competing phases of other formulas, which is within the functional's error, so it is taken as level with them, which narrows the chemical potentials' range or fixes them.", "With the Fermi level at the valence-band top, the formation energy is 4.01 eV at a charge of −1, 5.65 eV at −2 and 7.27 eV at −3. By these runs those charges are never stable, and in a larger cell the defect may not keep them.", "With so narrow a gap in r²SCAN the bands are far from parabolic, so the band mass is rough, and so is a shallow level's depth. Only the nearest neighbours are listed, so longer bonds may be left out.", "The remaining notes are on the crystal's structure and ground state.", "In r²SCAN+rVV10, a gap as narrow as this crystal's is often half the real one, or less."]}, "run_times": {"this_property": ["Our DFT code, r²SCAN single point, 2 runs (8 atoms): 11 s (75 k-points) and 14 s (200 k-points) on 4 vCPUs (AMD EPYC).", "Our DFT code, r²SCAN single point with band energies, 5 runs (8 atoms, 5×5×5 k-mesh): from 8 s (bands at 4 k-points) to 22 s (bands at 70 k-points) on 4 vCPUs (AMD EPYC), summing to 64 s.", "Our DFT code, HSE06 single point (8 atoms, 75 k-points): 41 s on 16 vCPUs (AMD EPYC).", "Our DFT code, HSE06 single point with band energies (8 atoms, 75 k-points, bands at 3 k-points): 69 s on 16 vCPUs (AMD EPYC).", "Our DFT code, r²SCAN DFPT permittivity and Born charges with their ground state (8 atoms, 75 k-points): 11 min on 4 vCPUs (AMD EPYC).", "Our DFT code, r²SCAN DFPT Γ-point phonons with their ground state (8 atoms, 75 k-points): 10 min on 16 vCPUs (AMD EPYC).", "pydefect, finite-size charge corrections, 18 runs: 2 s each on 4 vCPUs, summing to 36 s.", "Its runs, timed or not, include those on the perfect crystal, and any on an element, but not those behind its hull of competing phases."]}}